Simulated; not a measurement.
{"formula": "CsIrO4", "space_group": "C2/c", "property": "band gap", "method": {"name": "HSE06, without phonons or spin–orbit coupling, but for the values that name the coupling", "program": "dft", "known_error": "We have no test on such crystals, and in our tests on nine compounds of Pd, Pt or Ir without moments, none an oxide, fluoride or chloride, HSE06 missed the measured gap by 0.3 eV on average, either way."}, "notes": ["In our tests on eight semiconductors of Ru or Ir, HSE06's gaps were 0.3 eV wider than measured on average, and r²SCAN's were the nearer in six.", "HSE06's band edges were sought on its k-mesh, at points where the ground state's bands lie at or near their edges, and where its own levels pointed to a narrower gap. So a place that symmetry doesn't fix is usually taken from those bands, and is only rough.", "The change that spin–orbit coupling makes to the gap is from HSE06 made self-consistent with it.", "Coordinates of k are in the reciprocal axes of the conventional cell."], "values": {"band_gap_eV": 1.88, "gap_type": "indirect, but nearly direct", "valence_top_at": "near k = (0.32, 0, 0.39)", "conduction_bottom_at": "zone-boundary point k = (0, 1, 0)", "least_direct_gap_eV": 1.91, "least_direct_gap_at": "near k = (0.14, 0.04, 0.37)", "band_gap_with_spin_orbit_eV": 1.93, "least_direct_gap_with_spin_orbit_eV": 1.94}, "structure": {"cell": {"a": 6.848, "b": 11.673, "c": 6.22, "beta": 105.41}, "sites": [["Cs", "4e", 0, 0.1715, 0.25], ["Ir", "4e", 0, 0.4993, 0.25], ["O", "8f", 0.0025, 0.3923, 0.5284], ["O", "8f", 0.2569, 0.4633, 0.3243]], "relaxed_in": "r²SCAN", "starting_structure": "a calculated one from the Alexandria database"}, "ground_state": {"method": "r²SCAN", "program": "dft", "energy_above_hull_meV_per_atom": 19, "band_gap_eV": 0.76, "band_gap_with_spin_orbit_eV": 0.8, "magnetic_order": "none"}, "run_times": {"this_property": ["HSE06 single point with band energies, 2 runs (12 atoms): 13 s (3×3×3 k-mesh, bands at 4 k-points) and 33 s (80 k-points, bands at 9 k-points) on 16 vCPUs (Intel Xeon).", "HSE06+SOC single point with band energies (12 atoms, 3×3×3 k-mesh, bands at 4 k-points): 94 s on 16 vCPUs (Intel Xeon).", "Together these used 37 vCPU-minutes."]}}